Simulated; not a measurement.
{"formula": "Ca5Al2Sb6", "space_group": "Pbam", "property": "point defect", "of": {"defect": "Se on Sb's site", "site": ["Sb", "4h", 0.1562, 0.0939, 0.5]}, "method": {"name": "HSE06 supercell at one k-point, with the atoms held where r²SCAN+rVV10 left them after a search in PBEsol, and corrected for its size", "program": "VASP 6.6.1, with our DFT code for the band gap and the permittivities, and pydefect 0.10.1 for the correction"}, "notes": ["Only the nearest neighbours are listed, so longer bonds may be left out."], "caution": "Some of these results are doubtful; see the notes after them.", "values": {"host_band_gap_eV": 0.63, "stable_charges": [1, 0], "further_charges_may_be_stable": true, "transition_levels": [{"charges": "+1/0", "above_valence_band_eV": 0.56, "below_conduction_band_eV": 0.07}]}, "structure": {"cell": {"a": 12.033, "b": 14.018, "c": 4.456}, "sites": [["Ca", "2a", 0, 0, 0], ["Ca", "4g", 0.0922, 0.2477, 0], ["Ca", "4g", 0.1742, 0.513, 0], ["Al", "4h", 0.169, 0.7117, 0.5], ["Sb", "4g", 0.1612, 0.8212, 0], ["Sb", "4h", 0.0241, 0.4002, 0.5], ["Sb", "4h", 0.1562, 0.0939, 0.5]], "relaxed_in": "r²SCAN+rVV10", "starting_structure": "a calculated one from the Materials Project"}, "ground_state": {"method": "r²SCAN+rVV10", "program": "our DFT code", "energy_above_hull_meV_per_atom": 0, "magnetic_order": "none"}, "notes_on_the_results": {"notes": ["Charges from +1 to −1 were calculated, in a supercell of 78 atoms whose images lie 12.0 Å apart. There, at one mean-value k-point, away from Γ, VASP relaxed 13 defect structures with PBEsol, and then, with r²SCAN+rVV10, the best at each charge that the defect held. A relaxation stops, often at its first step in the second functional, once it is predicted to gain under 4 meV more in the first or 8 meV in the second, and that gain is counted. One that runs out of steps may have up to 50 meV left. The size correction (after Kumagai and Oba) uses a static permittivity of 15.3 to 18.9 by axis, from our DFT code's perturbation theory with r²SCAN. That functional gives this crystal a direct gap of only 0.39 eV, so the permittivity is a rough one, from a coarse k-mesh that avoids the points of high symmetry. Of three sites it is on the one that is lowest at a charge of +1, by 0.24 and 0.51 eV in PBEsol. Its other charges were started only there, and on another site its levels may differ.", "VASP then ran HSE06 on four of the defect's structures and on the perfect cell, with the atoms held. Those are the states that were stable in r²SCAN or might become so, and the hybrid hasn't tested any other charge. The valence-band top is the perfect cell's highest level, moved by r²SCAN's step from its k-point to the true top, and the gap of 0.6 eV is HSE06's by our DFT code. These values leave out spin–orbit coupling, which narrows the ground state's gap by 0.06 eV.", "As the Fermi level rises through the gap, the defect's charge goes from +1 to 0. (+1/0) lies 0.56 eV above the valence-band top and 0.07 eV below the conduction-band bottom. No negative state was found to be stable in the gap (but no starting structure put a second electron into the first one's distortion).", "Counting from the valence-band top, the study from r²SCAN+rVV10's energies, in the same gap, has (+1/0) at 0.44 eV. That study's energy at a charge of 0 isn't plain r²SCAN's, whose self-interaction tends to spread a carrier. The trapped electron's energy is taken from its orbital, as calculated in the same structure without that carrier. Not all of that study's levels are settled.", "At a charge of +1, it has 1 Al at 2.53 Å and 6 Ca at 3.12 to 3.30 Å, where Sb had 1 Al at 2.67 Å and 6 Ca at 3.19 to 3.23 Å. At a charge of 0, with one unpaired electron and 65% of the atoms' spin on two Sb, it has 1 Al at 2.53 Å and 6 Ca at 3.15 to 3.28 Å, where Sb had 1 Al at 2.67 Å and 6 Ca at 3.19 to 3.23 Å.", "At a charge of −1 the extra electrons spread widely from each of the search's usual starting structures that settled in PBEsol, whose conduction band lies too low. So four distorted starting structures were relaxed again at a k-point where that band lies 0.17 eV higher. None gave a settled structure with those electrons localised in the gap. A DX centre isn't ruled out.", "The remaining notes are on the crystal's structure and ground state.", "The ground state's band edges weren't searched for again with spin–orbit coupling, so its gap with that may be too wide.", "In r²SCAN+rVV10, a gap as narrow as this crystal's is often half the real one, or less."], "on_the_method": {"known_error": "Twenty donors' levels were 0.13 eV from measured ones on average, but the eight deeper than 0.1 eV were 0.3 off and the worst 1.2."}}, "run_times": {"this_property": ["Our DFT code, r²SCAN single point, 2 runs (26 atoms): 22 s (12 k-points) and 56 s (81 k-points) on 4 vCPUs (Intel Xeon).", "Our DFT code, r²SCAN single point with band energies (26 atoms, 40 k-points, bands at 71 k-points): 4 s on one H100 GPU.", "Our DFT code, r²SCAN single point with band energies, 2 runs (26 atoms, 40 k-points): 28 s (bands at 12 k-points) and 73 s (bands at 7 k-points) on 4 vCPUs.", "Our DFT code, HSE06 single point with band energies (26 atoms, 12 k-points, bands at 2 k-points): 4.8 min on 32 vCPUs (Intel Xeon).", "Our DFT code, r²SCAN single point with band energies (26 atoms, 32 k-points, bands at 4 k-points): 11 s on 16 vCPUs (Intel Xeon).", "Our DFT code, r²SCAN DFPT permittivity and Born charges with their ground state (26 atoms, 12 k-points): 5.2 min on 16 vCPUs (AMD EPYC).", "Our DFT code, r²SCAN DFPT Γ-point phonons with their ground state (26 atoms, 12 k-points): 36 min on 16 vCPUs (Intel Xeon).", "pydefect, finite-size charge corrections, 20 runs: 2 to 4 s each on 4 vCPUs, summing to 53 s.", "Its runs, timed or not, include those on the perfect crystal, and the semilocal search for the defect's structures."]}}